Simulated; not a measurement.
{"formula": "Zr3O", "space_group": "P6_322", "property": "surface energy and work function", "of": {"face": "(1 0 -1 0)", "terminations": ["Zr2O, with Zr2O at 1.59 Å beneath it as cut", "2 Zr, with Zr2O at 1.65 Å beneath it as cut"]}, "method": {"name": "r²SCAN on a slab", "program": "dft", "known_error": "In our r²SCAN tests, work functions were 0.2 eV too low on average and up to 0.7 (37 faces of 16 crystals), and five elements' mean surface energies within 21% of measurement; compounds' are untested."}, "notes": ["The surface stress is rough: in our test on one face of a metal, it went from 0.8 to 1.9 N/m with the mesh and the thickness.", "The cut breaks 40.9 Zr–Zr (3.23 to 3.33 Å) and 6.8 Zr–O (2.27 Å) bonds per nm², for the two new faces together.", "The slab's two sides differ, so its energy and stress are their means, and any pair of numbers is in the order of the terminations.", "The slab is bare and stoichiometric. A learned potential (PET-OMat) chose its cut and starting positions, from which r²SCAN relaxed it, with its middle held. A reconstruction may have been missed, and no other thickness was tried.", "The remaining notes are on the crystal's structure and ground state.", "A real form can lie above another if it is made at high pressure or temperature. DFT can also misrank two forms, as r²SCAN puts rutile above anatase, and hcp Co above bcc."], "values": {"mean_surface_energy_J_per_m2": 1.89, "work_function_eV": [3.22, 3.05], "mean_tensile_surface_stress_averaged_over_directions_N_per_m": 1.8, "outer_atoms_move_out_from_slab_middle_A": [{"O": -0.12, "Zr": -0.12}, {"Zr": -0.13}]}, "structure": {"cell": {"a": 5.65, "c": 5.197}, "sites": [["Zr", "6g", 0.3399, 0, 0], ["O", "2c", "1/3", "2/3", 0.25]], "relaxed_in": "r²SCAN", "starting_structure": "a calculated one from the Materials Project", "slab": {"atoms": 24, "thickness_A": 14.7, "surface_cell": {"a": 5.2, "b": 5.65, "gamma": 90.0}}}, "ground_state": {"method": "r²SCAN", "program": "dft", "energy_above_hull_meV_per_atom": 7, "magnetic_order": "none"}, "notes_on_the_results": {"notes": ["Another cut of this face gives 1.99 J/m².", "The remaining notes are on the crystal's structure and ground state.", "The crystal lies 7 meV per atom above another structure of this formula, a measured one (COD 1535864) in space group R-3c."]}, "run_times": {"this_property": ["The learned potential PET-OMat, first guess at the structure, which DFT may not use (8 atoms): 11 s on 4 vCPUs (Intel Xeon).", "The learned potential PET-OMat, screening and relaxations of candidate slabs, 3 runs (at most 112 atoms): from 32 s (1 face) to 4.1 min (13 faces) on 16 vCPUs, summing to 5.6 min.", "r²SCAN relaxation in a fixed cell, 6 runs (cell with vacuum): from 26 s (24 atoms, 49 k-points, 5 steps) to 4.8 min (80 atoms, 15 k-points, 7 steps) on 16 vCPUs (AMD EPYC), summing to 10 min.", "r²SCAN single point, 8 runs: from 36 s (24 atoms, 110 k-points, cell with vacuum) to 5.2 min (80 atoms, 32 k-points, cell with vacuum) on 16 vCPUs, summing to 14 min.", "r²SCAN single point, 3 runs (8 atoms): from 23 s (1,300 k-points) to 94 s (1,728 k-points) on 4 vCPUs (AMD EPYC), summing to 3.3 min.", "Together these used 8.3 vCPU-hours.", "These runs were for 6 cuts of its faces together."]}}